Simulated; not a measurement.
{"film": "amorphous Si₃N₄", "guest": "Au", "method": "Plane-wave PAW DFT in our DFT code, at Γ, in fixed periodic cells with one added atom of the guest. Many starts were proposed by a learned potential, and r²SCAN found every structure here, with a cutoff of 330 eV, coarse grids and a held total spin. Energies are single points at those structures, with a free spin and the program's search for lower electronic states, in r²SCAN, r²SCAN+rVV10 and PBEsol at 570 eV, and in HSE06 and DD-PBE0 at 510 eV. (The cutoffs are smooth, and the program's warnings quote their upper ends, 10% higher.) Another method may prefer another site, spin or path than r²SCAN's. DD-PBE0 is PBE0 with 1/ε∞ of exact exchange, here 0.24. A full shell with a wide gap was tested for a magnetic state only in r²SCAN. There is no spin–orbit coupling, and no thermal or zero-point term. A cell's highest filled and lowest empty Kohn–Sham levels are given where they lie at the guest, shifted for its images, which can put them outside the gap.", "cells": "The film is modelled by 6 periodic cells, with no surface, which were chosen from 32 for a low energy, a wide gap and few dangling bonds. First learned NEP potentials quenched them from the melt at a median rate of about 20 K/ps and a chosen density, with springs against gas molecules, and the learned PET-MAD-S 1.6 annealed those. r²SCAN, in an earlier build of our DFT code, then aged each by keeping whichever of over 100 local disturbances lowered it, and r²SCAN+rVV10 relaxed it to zero stress. This record uses 4 of them.", "check_against_measurements": "We found no measured energy of solution or charge level to check these against. Ten ions' bonds in silica, two silicate glasses and As₂Se₃ were a mean of 3.7% from those in X-ray absorption, and mostly too long, which missed our mark of 3%. The measured ions have compensating charges nearby, which these lack, and six are in a glass of another composition.", "known_errors": "Cells scatter by a median 0.14 eV, and in 10 trials another seed's first search moved the stablest energy by a mean of 0.15 eV (each about 6% of a typical one), and at worst by 0.65 eV. In cells four times as large, 9 energies at charge +1 moved by a mean of 0.02 eV (about 1%), 16 at +2 by 0.10 eV (2%), and 10 at higher charges by 0.25 eV (5%), and at worst by 0.53 eV. About a tenth of charged sites have a potential that is centred away from the guest, and can be further off. VASP's r²SCAN, at the same structures, differed from 21 energies of solution by a mean of 0.04 eV (1.5%). A search twice as hard found a site over 0.1 eV lower for 16 of 81 charges, and ended that much higher for 3. Real films have rarer and deeper sites, and other defects, than a few small cells do, and their density may differ.", "film_alone": {"atoms_in_a_cell": {"N": 64, "Si": 48}, "density_g_per_cm3": 3.08, "r²SCAN_permittivity_at_Γ_as_a_median_of_three_cells": {"static": 8.44, "optical": 4.11}, "gap_at_Γ_eV": {"r²SCAN": 3.44, "r²SCAN+rVV10": 3.4, "PBEsol": 2.91, "HSE06": 4.31, "DD-PBE0": 4.98}, "flaws_summed_over_these_cells": {"N with 4 bonds": 14, "N with 2 bonds": 8, "Si with 5 bonds": 6}}, "definitions": "An energy of solution is that of moving one atom from its own crystal (fcc Au, relaxed in each semilocal method on a dense mesh), or from the vacuum, to the lowest site found in a cell. Any electrons go to or from the middle of that method's gap. A real contact sets another Fermi level, and each eV higher adds the charge × 1 eV, so a negative energy needn't mean that the metal dissolves. A charge is the whole cell's, and needn't be the guest's oxidation state. Its images are corrected by Kumagai and Oba's scheme. Charges from −1 to +3 were tried. A learned potential relaxed over 100 starts in a cell, in its voids and its bonds, and at each charge r²SCAN relaxed the lowest few and some others. In cell 1 r²SCAN also started from low sites found there for Tl. The guest replaces no atom, so a slow reaction with the film could end lower. A charge has values only if r²SCAN leaves no loose electron, hole or spin in the film in at least half of the cells, though the film's own bonds may take up or give a pair of electrons. A level under 0 or over the gap lies in a band. Two of the film's atoms count as bonded up to 0.33 Å over their covalent radii's sum, unless both are Si, Ge, B or P and they share two or more N, O or C neighbours. A bond is listed as broken or made only if their distance also changes by over 0.5 Å, and a metal's contacts with metals, Si or Ge aren't listed.", "stablest_charge_at_mid-gap": {"r²SCAN": "−1", "r²SCAN+rVV10": "−1", "PBEsol": "−1", "HSE06": "+1", "DD-PBE0": "+1"}, "its_mean_energy_of_solution_eV": {"from_its_crystal": {"r²SCAN": 1.97, "r²SCAN+rVV10": 1.86, "PBEsol": 1.93}, "from_the_free_atom": {"r²SCAN": -1.46, "r²SCAN+rVV10": -1.96, "PBEsol": -1.8, "HSE06": -0.8, "DD-PBE0": -0.81}}, "references'_moments_μB": {"the_free_atom": 1.0}, "mean_charge_levels_over_the_valence_edge_eV": {"r²SCAN": {"+3/+2": -0.62, "+2/+1": -0.24, "+1/−1": 1.54}, "r²SCAN+rVV10": {"+3/+2": -0.61, "+2/+1": -0.23, "+1/−1": 1.53}, "PBEsol": {"+3/+2": -0.67, "+2/+1": -0.29, "+1/−1": 1.39}, "HSE06": {"+3/+2": -0.02, "+2/+1": 0.22, "+1/−1": 2.26}, "DD-PBE0": {"+3/+2": 0.32, "+2/+1": 0.55, "+1/−1": 2.6}}, "methods_agree_on": {"the_stablest_charge": false, "the_sign_from_its_crystal": true, "the_sign_from_the_free_atom": true}, "by_charge": {"−1": {"mean_from_its_crystal_eV": {"r²SCAN": 1.97, "r²SCAN+rVV10": 1.86, "PBEsol": 1.93}, "mean_from_the_free_atom_eV": {"r²SCAN": -1.46, "r²SCAN+rVV10": -1.96, "PBEsol": -1.8, "HSE06": -0.58, "DD-PBE0": -0.59}, "r²SCAN_lowest_sites": {"cell 1": {"from_its_crystal_eV": 1.21, "charge_correction_in_that_eV": 0.19, "film's_bonds_changed": {"broken": {"Si–N": 1}}, "neighbours_Å": "Si 2.29, N 2.50, Si 3.04", "guest's_Bader_charge_e": -0.54, "cell's_moment_μB": 0, "highest_filled_level": {"over_the_film's_valence_edge_eV": 0.91, "share_on_the_guest": 0.41}, "atoms_within_3.6_Å_of_the_guest_xyz": "Si -1.98 1.14 -0.02; N 2.15 -1.19 0.44; N 1.61 1.89 -1.15; Si 1.27 -1.59 1.97; N 0.57 2.41 1.43; N -0.19 -2.41 1.56; N 0.87 -0.11 2.77; N -1.72 -2.20 -1.11; N -1.58 2.29 -1.23; Si -0.53 -3.00 -0.05; N -0.41 0.84 -3.10; Si 1.56 1.45 2.51; Si 1.18 1.39 -2.77; Si 1.27 3.15 0.02; N -3.35 0.05 -0.53; Si 2.41 -2.36 -0.87; Si -3.07 -1.66 -0.14; N 0.94 -3.34 -0.88; Si -1.02 2.62 2.23"}, "cell 2": {"from_its_crystal_eV": 3.31, "charge_correction_in_that_eV": 0.2, "film's_bonds_changed": {"broken": {"Si–N": 2}}, "neighbours_Å": "N 2.09, N 2.19, Si 2.32, Si 2.36, Si 2.54, N 2.65", "guest's_Bader_charge_e": -0.77, "cell's_moment_μB": 0, "highest_filled_level": {"over_the_film's_valence_edge_eV": 1.3, "share_on_the_guest": 0.18}, "lowest_empty_level": {"over_the_film's_valence_edge_eV": 3.79, "share_on_the_guest": 0.22}, "atoms_within_3.6_Å_of_the_guest_xyz": "N 1.60 1.25 -0.50; N -1.60 1.35 0.67; Si -1.41 -1.82 -0.25; Si -1.13 -0.02 -2.07; Si 1.13 -1.59 -1.63; N 1.27 0.62 2.24; N 0.09 -2.73 -0.50; N 0.24 -0.68 -2.89; Si -1.62 2.49 -0.52; N -1.49 1.66 -2.08; Si 1.32 2.78 0.02; N -2.23 -1.31 -1.75; Si 3.03 0.42 -0.70; Si 2.58 -0.48 1.96; Si -2.56 0.82 1.88; N 2.30 -2.04 1.21; Si 0.89 -3.04 1.04; N 2.85 -1.12 -1.47; N -0.10 -2.53 2.38; N -0.25 3.48 -0.23; Si 0.04 0.56 3.46"}, "cell 3": {"from_its_crystal_eV": 2.06, "charge_correction_in_that_eV": 0.23, "film's_bonds_changed": "none", "neighbours_Å": "N 2.23, Si 2.28, Si 2.90", "guest's_Bader_charge_e": -0.59, "cell's_moment_μB": 0, "highest_filled_level": {"over_the_film's_valence_edge_eV": 1.51, "share_on_the_guest": 0.34}, "atoms_within_3.6_Å_of_the_guest_xyz": "N 0.91 -1.50 1.38; Si -0.04 0.66 -2.18; N -1.38 -0.64 -2.37; Si 1.60 2.26 0.85; N -1.36 -0.30 2.56; Si -0.43 -1.74 2.30; N 1.45 1.49 -2.05; N 2.71 1.11 0.16; N -2.85 -1.38 -0.11; N 1.23 1.60 2.45; N 0.89 -2.30 -2.08; N 0.30 3.25 0.19; Si -0.41 1.20 3.02; Si 2.87 0.76 -1.50; Si -0.71 -2.16 -2.58"}, "cell 4": {"from_its_crystal_eV": 1.3, "charge_correction_in_that_eV": 0.26, "film's_bonds_changed": {"broken": {"Si–N": 2}, "made": {"Si–N": 1}}, "neighbours_Å": "Si 2.23, N 2.36, N 2.47, Si 3.03", "guest's_Bader_charge_e": -0.69, "cell's_moment_μB": 0, "highest_filled_level": {"over_the_film's_valence_edge_eV": 1.35, "share_on_the_guest": 0.37}, "atoms_within_3.6_Å_of_the_guest_xyz": "Si -1.53 1.55 0.47; N 1.59 -1.74 -0.09; N 0.56 -0.70 2.30; Si 0.90 -2.08 1.48; N 0.89 2.06 -1.77; Si 0.86 -2.22 -1.59; Si 1.72 0.66 -2.40; N 2.32 1.90 0.64; N -0.88 2.27 1.94; N 1.11 -0.99 -2.73; N -0.75 -2.62 -1.60; N -1.64 2.79 -0.71; N -3.12 0.87 0.75; Si -0.73 2.51 -2.16; Si 1.57 3.03 -0.46; N -0.44 -3.20 1.22"}}}, "0": {"mean_from_its_crystal_eV": {"r²SCAN": 2.35, "r²SCAN+rVV10": 2.23, "PBEsol": 2.28}, "mean_from_the_free_atom_eV": {"r²SCAN": -1.08, "r²SCAN+rVV10": -1.59, "PBEsol": -1.45, "HSE06": -0.37, "DD-PBE0": -0.38}, "r²SCAN_lowest_sites": {"cell 1": {"from_its_crystal_eV": 2.2, "film's_bonds_changed": {"broken": {"Si–N": 1}}, "neighbours_Å": "Si 2.34, N 2.58, N 2.60", "guest's_Bader_charge_e": -0.18, "cell's_moment_μB": 1.0, "guest's_Hirshfeld_moment_μB": 0.38, "lowest_empty_level": {"over_the_film's_valence_edge_eV": 0.7, "share_on_the_guest": 0.39}, "atoms_within_3.6_Å_of_the_guest_xyz": "Si -2.05 1.13 0.00; N 2.19 -1.28 0.46; N 1.60 1.73 -1.10; N 0.56 2.27 1.43; N -0.19 -2.41 1.53; N 0.87 -0.20 2.76; Si 1.31 -1.68 1.98; N -1.52 2.20 -1.21; N -1.65 -2.22 -1.07; Si -0.49 -3.11 -0.03; N -0.39 0.74 -3.08; Si 1.59 1.35 2.53; Si 1.21 1.29 -2.77; Si 1.29 3.05 0.05; N -3.32 -0.02 -0.50; Si -3.04 -1.75 -0.11; Si -1.00 2.54 2.27; N -2.39 2.32 1.28; Si 2.45 -2.45 -0.84"}, "cell 2": {"from_its_crystal_eV": 3.53, "film's_bonds_changed": {"broken": {"Si–N": 1}}, "neighbours_Å": "N 2.10, N 2.10, Si 2.28, N 2.60, Si 2.64, Si 2.84", "guest's_Bader_charge_e": -0.31, "cell's_moment_μB": 1.0, "guest's_Hirshfeld_moment_μB": 0.21, "highest_filled_level": {"over_the_film's_valence_edge_eV": 1.19, "share_on_the_guest": 0.22}, "lowest_empty_level": {"over_the_film's_valence_edge_eV": 2.08, "share_on_the_guest": 0.22}, "atoms_within_3.6_Å_of_the_guest_xyz": "N 1.63 1.22 -0.52; N -1.56 1.27 0.62; Si -1.44 -1.73 -0.34; N 0.13 -2.55 -0.51; Si 1.21 -1.61 -1.71; N 1.35 0.66 2.26; Si -1.20 0.05 -2.57; Si -1.57 2.47 -0.55; N 0.34 -0.67 -2.89; N -1.42 1.69 -2.09; Si 1.37 2.76 0.03; N -2.17 -1.25 -1.91; Si 3.07 0.41 -0.72; Si -2.51 0.79 1.87; Si 2.63 -0.45 1.93; Si 0.93 -3.00 1.02; N 2.35 -2.01 1.19; N -0.05 -2.49 2.36; N 2.91 -1.13 -1.50; N -0.20 3.46 -0.23; Si 0.11 0.56 3.45"}, "cell 3": {"from_its_crystal_eV": 2.14, "film's_bonds_changed": "none", "neighbours_Å": "N 2.16, Si 2.39, N 2.61", "guest's_Bader_charge_e": -0.15, "cell's_moment_μB": 1.0, "guest's_Hirshfeld_moment_μB": 0.32, "highest_filled_level": {"over_the_film's_valence_edge_eV": 0.98, "share_on_the_guest": 0.33}, "lowest_empty_level": {"over_the_film's_valence_edge_eV": 1.84, "share_on_the_guest": 0.34}, "atoms_within_3.6_Å_of_the_guest_xyz": "N 0.89 -1.32 1.46; Si -0.04 0.83 -2.24; N -1.35 -0.42 -2.20; N 1.41 1.63 -1.91; Si -0.45 -1.56 2.39; N 2.66 1.30 0.27; N -1.38 -0.12 2.64; N 0.87 -2.14 -1.99; N -2.87 -1.20 -0.02; Si 1.62 2.50 0.98; Si -0.73 -1.99 -2.48; Si 2.85 0.91 -1.38; N 1.21 1.78 2.53; N 0.27 3.38 0.29; Si -0.44 1.37 3.11; Si -2.31 -2.69 -0.13; N -1.22 -3.04 1.45"}, "cell 4": {"from_its_crystal_eV": 1.53, "film's_bonds_changed": {"broken": {"Si–N": 2}, "made": {"Si–N": 1}}, "neighbours_Å": "N 2.23, Si 2.27, N 2.41, N 2.61", "guest's_Bader_charge_e": -0.31, "cell's_moment_μB": 1.0, "guest's_Hirshfeld_moment_μB": 0.37, "highest_filled_level": {"over_the_film's_valence_edge_eV": 0.73, "share_on_the_guest": 0.36}, "lowest_empty_level": {"over_the_film's_valence_edge_eV": 1.61, "share_on_the_guest": 0.38}, "atoms_within_3.6_Å_of_the_guest_xyz": "N 0.43 -0.82 2.03; Si -1.69 1.47 0.36; N 1.49 -1.88 -0.28; N 0.68 1.74 -1.83; Si 0.79 -2.26 1.26; N 2.21 1.75 0.47; N -1.03 2.16 1.79; Si 0.76 -2.36 -1.78; Si 1.63 0.49 -2.62; Si 1.43 2.84 -0.62; N -1.77 2.63 -0.88; N 0.99 -1.13 -2.93; N -0.87 -2.72 -1.76; N -3.23 0.71 0.56; Si -0.88 2.34 -2.35; N -0.55 -3.35 1.03; Si 1.30 -0.19 3.32"}}}, "+1": {"mean_from_its_crystal_eV": {"r²SCAN": 2.32, "r²SCAN+rVV10": 2.19, "PBEsol": 2.06}, "mean_from_the_free_atom_eV": {"r²SCAN": -1.11, "r²SCAN+rVV10": -1.62, "PBEsol": -1.67, "HSE06": -0.8, "DD-PBE0": -0.81}, "r²SCAN_lowest_sites": {"cell 1": {"from_its_crystal_eV": 2.98, "charge_correction_in_that_eV": 0.18, "film's_bonds_changed": "none", "neighbours_Å": "N 2.04, N 2.13, Si 2.46, N 2.64", "guest's_Bader_charge_e": 0.26, "cell's_moment_μB": 0, "atoms_within_3.6_Å_of_the_guest_xyz": "N -0.15 0.28 2.02; N 1.07 -0.33 -1.81; Si 1.50 1.17 1.56; N -1.85 0.95 -1.63; N -1.22 -1.91 -1.41; N 2.43 1.47 0.06; Si 0.45 -1.95 -2.12; Si 2.71 0.22 -1.11; Si 0.14 -1.25 2.81; N -2.29 1.82 1.14; Si -1.66 1.01 2.52; N 0.85 -2.50 1.78; Si -2.53 -0.69 -1.82; Si -2.99 1.39 -0.39; N 2.37 0.15 2.64; Si 1.35 0.69 -3.25"}, "cell 2": {"from_its_crystal_eV": 2.43, "charge_correction_in_that_eV": -0.03, "film's_bonds_changed": {"broken": {"Si–N": 3}, "made": {"Si–N": 3}}, "neighbours_Å": "N 2.05, N 2.06, N 2.54", "guest's_Bader_charge_e": 0.28, "cell's_moment_μB": 0, "highest_filled_level": {"over_the_film's_valence_edge_eV": 0.26, "share_on_the_guest": 0.36}, "atoms_within_3.6_Å_of_the_guest_xyz": "N -0.46 -1.06 1.69; N -0.08 0.30 -2.04; N 2.51 0.02 0.38; Si -1.56 -0.48 -2.04; N -1.59 -1.98 -1.08; N 0.85 2.47 1.12; Si 0.91 1.57 -2.23; Si 2.39 1.65 1.03; Si -0.54 -2.80 1.37; Si -1.81 -0.44 2.57; Si -0.13 -2.90 -1.37; N 0.64 -3.18 0.14; N -1.69 1.25 2.51; Si -0.30 2.23 2.41; N -2.48 2.32 0.15; Si 3.36 0.05 -1.15; N 2.55 1.00 -2.31; N 0.76 3.15 -1.53"}, "cell 3": {"from_its_crystal_eV": 1.98, "charge_correction_in_that_eV": 0.17, "film's_bonds_changed": "none", "neighbours_Å": "N 2.04, N 2.20", "guest's_Bader_charge_e": 0.31, "cell's_moment_μB": 0, "atoms_within_3.6_Å_of_the_guest_xyz": "N 1.02 -0.77 1.60; N -1.06 0.20 -1.91; Si -0.34 -1.05 2.53; N 1.03 -1.69 -1.96; Si 0.12 1.40 -2.41; Si -0.58 -1.48 -2.35; N -2.79 -0.71 0.02; N -1.27 0.39 2.76; N 1.47 2.06 -1.75; Si -2.19 -2.19 -0.01; N -1.10 -2.53 1.57; N 2.75 1.79 0.38; N -1.47 -2.65 -1.53; Si 2.25 -1.94 1.81; Si 2.96 1.36 -1.25"}, "cell 4": {"from_its_crystal_eV": 1.89, "charge_correction_in_that_eV": 0.19, "film's_bonds_changed": {"broken": {"Si–N": 4}, "made": {"Si–N": 3}}, "neighbours_Å": "N 2.05, N 2.06", "guest's_Bader_charge_e": 0.29, "cell's_moment_μB": 0, "atoms_within_3.6_Å_of_the_guest_xyz": "N -1.77 -0.34 -0.98; N 1.63 0.66 1.08; N 2.04 0.58 -1.64; Si -2.70 0.48 0.37; Si 2.38 1.42 -0.18; N 0.63 -2.72 0.62; Si 1.04 0.49 2.63; Si -1.60 0.99 -2.27; N -2.14 2.08 0.76; N 0.43 -1.10 2.86; N -2.41 0.11 2.09; Si -1.96 -1.98 -1.75; N -0.17 1.87 -2.74; N 1.53 -2.19 -2.16; N 1.75 2.88 -0.81; Si -1.79 1.75 2.41; Si 1.53 2.07 -2.34; Si -1.00 -3.31 0.42; Si 1.36 -2.37 2.18; N -0.16 1.70 3.06; Si 2.69 -0.88 -2.12"}}}, "+2": {"mean_from_its_crystal_eV": {"r²SCAN": 4.28, "r²SCAN+rVV10": 4.13, "PBEsol": 3.8}, "mean_from_the_free_atom_eV": {"r²SCAN": 0.85, "r²SCAN+rVV10": 0.31, "PBEsol": 0.07, "HSE06": 1.14, "DD-PBE0": 1.13}, "r²SCAN_lowest_sites": {"cell 1": {"from_its_crystal_eV": 5.02, "charge_correction_in_that_eV": 0.61, "film's_bonds_changed": "none", "neighbours_Å": "N 2.06, N 2.08", "guest's_Bader_charge_e": 0.34, "cell's_moment_μB": 1.0, "guest's_Hirshfeld_moment_μB": 0.03, "atoms_within_3.6_Å_of_the_guest_xyz": "N 0.57 1.00 1.71; N -0.60 -1.15 -1.62; N 1.73 0.39 -2.07; Si 0.86 -0.51 2.62; Si -1.94 0.08 -2.06; Si 1.14 -1.19 -2.33; N 1.55 -1.79 1.62; N -1.29 1.74 -1.94; N -0.68 -1.29 2.56; Si -0.96 1.74 2.26; N -1.60 2.56 0.91; Si 0.00 -2.59 1.82; Si -0.95 -2.83 -1.12; Si 2.15 1.92 1.42; Si -2.35 2.15 -0.62; N -3.17 0.58 -0.84; N -0.88 -3.23 0.52; N 2.88 2.15 -0.14"}, "cell 2": {"from_its_crystal_eV": 3.95, "charge_correction_in_that_eV": 0.35, "film's_bonds_changed": {"broken": {"Si–N": 3}, "made": {"Si–N": 3}}, "neighbours_Å": "N 2.02, N 2.05, N 2.34, N 2.58", "guest's_Bader_charge_e": 0.57, "cell's_moment_μB": 1.0, "guest's_Hirshfeld_moment_μB": 0.37, "highest_filled_level": {"over_the_film's_valence_edge_eV": -0.47, "share_on_the_guest": 0.3}, "lowest_empty_level": {"over_the_film's_valence_edge_eV": 0.27, "share_on_the_guest": 0.37}, "atoms_within_3.6_Å_of_the_guest_xyz": "N -0.57 -0.90 1.71; N -0.22 0.53 -1.96; N 2.30 0.21 0.37; N -1.68 -1.66 -1.03; Si -1.71 -0.24 -2.10; N 0.70 2.64 1.09; Si 0.76 1.80 -2.25; Si -0.25 -2.67 -1.37; N 0.50 -2.99 0.15; Si -0.66 -2.64 1.40; Si 2.25 1.87 1.03; Si -1.94 -0.25 2.56; N -1.80 1.43 2.46; Si 3.22 0.25 -1.17; Si -0.44 2.43 2.40; Si 2.90 -1.11 1.63; N 2.40 1.19 -2.32; Si 0.21 -1.27 3.34"}, "cell 3": {"from_its_crystal_eV": 4.24, "charge_correction_in_that_eV": 0.74, "film's_bonds_changed": "none", "neighbours_Å": "N 2.04, N 2.16", "guest's_Bader_charge_e": 0.46, "cell's_moment_μB": 1.0, "guest's_Hirshfeld_moment_μB": 0.22, "atoms_within_3.6_Å_of_the_guest_xyz": "N 1.08 -0.70 1.58; N -0.97 0.29 -1.90; N -2.62 -0.61 0.05; N 1.13 -1.57 -1.91; Si -0.25 -0.97 2.57; Si -0.48 -1.40 -2.36; Si 0.21 1.50 -2.42; Si -2.04 -2.14 0.00; N -1.17 0.47 2.76; N -1.00 -2.45 1.58; N 1.55 2.14 -1.73; N -1.37 -2.57 -1.53; N 2.84 1.85 0.39; Si 2.34 -1.87 1.81; Si 1.92 -2.86 -1.05"}, "cell 4": {"from_its_crystal_eV": 3.92, "charge_correction_in_that_eV": 0.73, "film's_bonds_changed": "none", "neighbours_Å": "N 2.05, N 2.10, N 2.41", "guest's_Bader_charge_e": 0.54, "cell's_moment_μB": 1.0, "guest's_Hirshfeld_moment_μB": 0.36, "lowest_empty_level": {"over_the_film's_valence_edge_eV": -0.53, "share_on_the_guest": 0.36}, "atoms_within_3.6_Å_of_the_guest_xyz": "N 1.57 0.71 1.11; N -1.86 -0.25 -0.93; N 1.73 0.59 -1.58; N 0.28 -2.55 0.82; Si 2.26 1.50 -0.17; Si 1.00 0.61 2.69; Si -2.86 0.58 0.38; Si -1.79 1.04 -2.24; N 0.48 -0.95 2.98; N -2.24 2.15 0.77; N -2.47 0.18 2.05; N 1.28 -2.11 -2.14; Si -2.04 -1.94 -1.69; N -0.37 1.93 -2.68; Si 0.91 -3.16 -0.72; Si 2.48 -0.87 -2.12; Si 1.32 2.15 -2.32; N 1.60 2.93 -0.79; Si 1.25 -2.30 2.26; Si -1.87 1.80 2.42; Si -1.36 -2.93 1.47; N -0.23 1.77 3.08"}}}, "+3": {"mean_from_its_crystal_eV": {"r²SCAN": 6.62, "r²SCAN+rVV10": 6.44, "PBEsol": 5.93}, "mean_from_the_free_atom_eV": {"r²SCAN": 3.19, "r²SCAN+rVV10": 2.62, "PBEsol": 2.2, "HSE06": 3.32, "DD-PBE0": 3.31}, "r²SCAN_lowest_sites": {"cell 1": {"from_its_crystal_eV": 7.13, "charge_correction_in_that_eV": 1.39, "film's_bonds_changed": {"broken": {"Si–N": 1}, "made": {"N–N": 1, "Si–N": 1}}, "neighbours_Å": "N 2.28, N 2.49, N 2.65", "guest's_Bader_charge_e": 0.39, "cell's_moment_μB": 0, "highest_filled_level": {"over_the_film's_valence_edge_eV": -1.49, "share_on_the_guest": 0.36}, "lowest_empty_level": {"over_the_film's_valence_edge_eV": 1.41, "share_on_the_guest": 0.39}, "atoms_within_3.6_Å_of_the_guest_xyz": "N -1.46 -1.74 -0.19; N 1.54 1.93 -0.33; N -0.40 1.07 -2.40; N 2.27 -1.01 1.35; N -1.35 2.49 -0.34; Si 1.22 1.61 -2.06; Si -0.39 -2.81 0.86; N 1.48 -1.55 -2.36; N -0.13 -2.12 2.40; Si -2.52 1.90 0.69; Si 2.48 -2.14 0.08; Si -2.94 -1.36 0.75; N -3.31 0.34 0.34; N 1.07 -3.18 0.05; Si 1.34 -1.34 2.81; N 0.54 2.55 2.19; Si -1.68 2.20 -2.03; Si -2.09 -2.07 -1.86; N 2.75 0.75 -2.15"}, "cell 2": {"from_its_crystal_eV": 6.07, "charge_correction_in_that_eV": 1.11, "film's_bonds_changed": {"broken": {"Si–N": 3}, "made": {"Si–N": 3}}, "neighbours_Å": "N 2.00, N 2.03, N 2.22, N 2.24", "guest's_Bader_charge_e": 0.82, "cell's_moment_μB": 0, "lowest_empty_level": {"over_the_film's_valence_edge_eV": -0.18, "share_on_the_guest": 0.34}, "atoms_within_3.6_Å_of_the_guest_xyz": "N -0.58 -0.76 1.75; N -0.22 0.73 -1.88; N 2.15 0.38 0.41; N -1.59 -1.30 -0.90; Si -1.73 0.01 -2.10; Si -0.26 -2.47 -1.32; N 0.45 -2.84 0.20; Si -0.69 -2.51 1.47; Si 0.75 2.01 -2.20; N 0.63 2.81 1.13; Si 2.19 2.07 1.10; Si -1.98 -0.08 2.58; Si 3.17 0.43 -1.12; Si 2.85 -0.96 1.71; N -1.82 1.60 2.48; N 0.90 -2.22 -2.60; N 2.36 1.38 -2.26; Si 0.19 -1.11 3.40"}, "cell 3": {"from_its_crystal_eV": 7.17, "charge_correction_in_that_eV": 1.74, "film's_bonds_changed": {"made": {"Si–N": 1}}, "neighbours_Å": "N 1.95, N 2.09, N 2.17", "guest's_Bader_charge_e": 0.71, "cell's_moment_μB": 0, "lowest_empty_level": {"over_the_film's_valence_edge_eV": -1.18, "share_on_the_guest": 0.3}, "atoms_within_3.6_Å_of_the_guest_xyz": "N -0.29 -1.45 1.28; N 1.54 1.41 0.17; N 0.24 1.20 -1.79; Si 2.07 0.65 -1.46; Si 0.44 2.62 0.95; Si -1.18 0.77 -2.60; N 0.04 1.74 2.41; N -0.26 -2.16 -2.07; N 2.06 -0.91 -2.24; N 1.61 -2.78 -0.03; N -2.39 -0.36 -2.14; Si 1.01 -2.60 1.62; Si -1.67 -1.58 2.27; N 3.43 -0.23 -0.35; Si 2.78 -1.83 -0.91; N -0.95 3.32 0.20; Si 0.67 -1.26 -3.22; Si 3.24 1.06 0.89; N -2.57 -0.11 2.43"}, "cell 4": {"from_its_crystal_eV": 6.11, "charge_correction_in_that_eV": 1.52, "film's_bonds_changed": {"broken": {"Si–N": 1}, "made": {"Si–N": 1}}, "neighbours_Å": "N 2.06, N 2.11, N 2.39", "guest's_Bader_charge_e": 0.56, "cell's_moment_μB": 2.0, "guest's_Hirshfeld_moment_μB": 0.37, "lowest_empty_level": {"over_the_film's_valence_edge_eV": -0.84, "share_on_the_guest": 0.36}, "atoms_within_3.6_Å_of_the_guest_xyz": "N 1.57 0.69 1.13; N -1.87 -0.24 -0.95; N 1.73 0.58 -1.54; Si 2.26 1.48 -0.13; N 0.34 -2.58 0.87; Si -2.83 0.54 0.42; Si 1.03 0.58 2.73; Si -1.87 1.10 -2.24; N -2.18 2.11 0.80; N 0.52 -0.98 3.01; N -2.43 0.15 2.08; Si -2.00 -1.97 -1.65; N 1.32 -2.14 -2.10; N -0.41 1.96 -2.61; Si 2.50 -0.88 -2.07; Si 0.95 -3.17 -0.67; Si 1.31 2.14 -2.28; N 1.61 2.92 -0.75; Si 1.30 -2.33 2.30; Si -1.84 1.77 2.46; Si -1.31 -2.97 1.48; N -0.21 1.73 3.13"}}}}, "doubts": ["Some of these results are doubtful; see the notes after them."], "notes_on_the_results": {"doubts": ["No lower charge than the stablest was tried.", "At charge −1 in cell 1, the guest binds to or undoes a flaw of the cell's own (N with 4 bonds), which may hold some of the charge, and may be rarer in a real film.", "At charge −1 in cell 2, the guest binds to or undoes a flaw of the cell's own (N with 2 bonds, N with 4 bonds), which may hold some of the charge, and may be rarer in a real film.", "At charge −1 in cell 3, the guest binds to or undoes a flaw of the cell's own (N with 2 bonds), which may hold some of the charge, and may be rarer in a real film.", "At charge −1 in cell 4, the guest binds to or undoes a flaw of the cell's own (N with 2 bonds, N with 4 bonds), which may hold some of the charge, and may be rarer in a real film.", "At charge 0 in cell 1, the guest binds to or undoes a flaw of the cell's own (N with 4 bonds), which may hold some of the charge, and may be rarer in a real film.", "At charge 0 in cell 2, the guest binds to or undoes a flaw of the cell's own (N with 2 bonds), which may hold some of the charge, and may be rarer in a real film.", "At charge 0 in cell 3, the guest binds to or undoes a flaw of the cell's own (N with 2 bonds), which may hold some of the charge, and may be rarer in a real film.", "At charge 0 in cell 4, the guest binds to or undoes a flaw of the cell's own (N with 2 bonds, N with 4 bonds), which may hold some of the charge, and may be rarer in a real film.", "At charge +1 in cell 2, the guest binds to or undoes a flaw of the cell's own (N with 2 bonds, N with 4 bonds), which may hold some of the charge, and may be rarer in a real film.", "At charge +1 in cell 3, the guest binds to or undoes a flaw of the cell's own (N with 2 bonds), which may hold some of the charge, and may be rarer in a real film.", "At charge +1 in cell 4, the guest binds to or undoes a flaw of the cell's own (N with 2 bonds, N with 4 bonds, Si with 5 bonds), which may hold some of the charge, and may be rarer in a real film.", "At charge +1 in cell 4, the film ends 0.09 eV lower in r²SCAN once the guest is taken out again, and that gain isn't counted.", "At charge +2 in cell 1, in r²SCAN, r²SCAN+rVV10, PBEsol, HSE06 and DD-PBE0, a hole lies in the film, or in a new bond between its anions.", "At charge +2 in cell 2, the guest binds to or undoes a flaw of the cell's own (N with 2 bonds, N with 4 bonds), which may hold some of the charge, and may be rarer in a real film.", "At charge +2 in cell 3, the guest binds to or undoes a flaw of the cell's own (N with 2 bonds), which may hold some of the charge, and may be rarer in a real film.", "At charge +2 in cell 4, the guest binds to or undoes a flaw of the cell's own (N with 2 bonds), which may hold some of the charge, and may be rarer in a real film.", "At charge +3 in cell 1, in r²SCAN, r²SCAN+rVV10, PBEsol, HSE06 and DD-PBE0, a hole lies in the film, or in a new bond between its anions.", "At charge +3 in cell 2, the guest binds to or undoes a flaw of the cell's own (N with 2 bonds, N with 4 bonds), which may hold some of the charge, and may be rarer in a real film.", "At charge +3 in cell 3, the guest binds to or undoes a flaw of the cell's own (N with 2 bonds), which may hold some of the charge, and may be rarer in a real film.", "At charge +3 in cell 4, in r²SCAN, r²SCAN+rVV10, PBEsol, HSE06 and DD-PBE0, a hole lies in the film, or in a new bond between its anions.", "At charge +3 in cell 4, the state in PBEsol has a moment of about 0 μB, but the structure was found with 2.", "At charge +3 in cell 4, the guest binds to or undoes a flaw of the cell's own (N with 2 bonds), which may hold some of the charge, and may be rarer in a real film.", "At charge +3, the cells' sites rank quite differently in PBEsol than in r²SCAN, so the mean there is probably too high, and its levels unsure."]}, "run_times": ["the guest's starting places, by geometry alone, 4 runs: 17 to 33 s each on 4 vCPUs (Intel Xeon).", "relaxations with a learned potential, and not DFT, 40 runs (113 atoms): 6 to 28 s each on one shared H100.", "relaxations at each charge, in r²SCAN at the searches' cutoff, in our DFT code, 4 runs (113 atoms): 58 to 112 s each on one H100.", "relaxations at each charge, in r²SCAN at the searches' cutoff, in our DFT code, 6 runs (113 atoms): 57 to 670 s each on 4 vCPUs (AMD EPYC 9755).", "relaxations of the film with the guest taken out, in r²SCAN at the searches' cutoff, in our DFT code, 5 runs (112 atoms): 95 to 234 s each on 4 vCPUs (AMD EPYC 9755, Intel Xeon).", "single points in r²SCAN, with the search for lower states, in our DFT code, 4 runs (112 atoms): 44 to 302 s each on 8 vCPUs (AMD EPYC 9755, Intel Xeon 6975P-C, Intel Xeon Platinum 8259CL, Intel Xeon Platinum 8488C).", "single points in r²SCAN, then r²SCAN+rVV10, then PBEsol, with the search for lower states, in our DFT code, 24 runs (112 to 113 atoms): 47 to 640 s each on 8 vCPUs (AMD EPYC, AMD EPYC 9755, Intel Xeon, Intel Xeon 6975P-C, Intel Xeon Platinum 8259CL, Intel Xeon Platinum 8488C).", "single points in HSE06, then DD-PBE0, with the search for lower states, in our DFT code, 4 runs (112 atoms): 13 to 22 s each on one H200.", "single points in HSE06, then DD-PBE0, with the search for lower states, in our DFT code, 20 runs (113 atoms): 14 to 45 s each on one H100.", "the free atom in r²SCAN, in our DFT code (1 atoms): 26 s on 8 vCPUs (AMD EPYC).", "the free atom in r²SCAN+rVV10, in our DFT code (1 atoms): 33 s on 8 vCPUs (AMD EPYC).", "the free atom in PBEsol, in our DFT code (1 atoms): 16 s on 8 vCPUs (AMD EPYC).", "the free atom in HSE06, in our DFT code (1 atoms): 22 s on 8 vCPUs (AMD EPYC).", "the free atom in DD-PBE0, in our DFT code (1 atoms): 123 s on 8 vCPUs (Intel Xeon).", "the guest's own crystal, relaxed in r²SCAN, in our DFT code (1 atoms): 10 s on 8 vCPUs (AMD EPYC).", "the guest's own crystal, relaxed in r²SCAN+rVV10, in our DFT code (1 atoms): 11 s on 8 vCPUs (AMD EPYC).", "the guest's own crystal, relaxed in PBEsol, in our DFT code (1 atoms): 8 s on 8 vCPUs (AMD EPYC)."]}